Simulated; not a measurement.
{"formula": "NaDySe2", "space_group": "R-3m", "property": "point defect", "of": {"defect": "interstitial Dy"}, "method": {"name": "r²SCAN+rVV10 supercell at one k-point, searched from several starting structures in PBEsol, corrected for its size, and set against HSE06's band edges, with the 4f electrons of Dy held in the core, as many as Dy³⁺ has", "program": "VASP 6.6.1, with our DFT code for the band edges and the permittivity, and pydefect 0.10.1 for the correction", "known_error": "This sort of defect wasn't checked systematically, but donors' levels deeper than 0.1 eV were 0.4 eV from measured ones on average, and anion vacancies' 0.6 eV; any level at which the 4f shell of Dy gains or loses an electron is missing, and so is any charge that needs one; formation energies were 0.5 eV off for Schottky and Frenkel pairs, nearly all in halides, and a like calculation of neutral oxygen vacancies was 0.8 eV off."}, "notes": ["Charges from +3 to +1 were calculated, in a supercell of 48 atoms whose images lie 11.0 Å apart. There, at one mean-value k-point, away from Γ, VASP relaxed seven defect structures with PBEsol, and then, with r²SCAN+rVV10, the best at each charge that the defect held. A relaxation stops, often at its first step in the second functional, once it is predicted to gain under 4 meV more in the first or 8 meV in the second, and that gain is counted. One that runs out of steps may have up to 50 meV left. The size correction (after Kumagai and Oba) uses a static permittivity of 8.8 to 15.2 by axis.", "The remaining notes are on the crystal's structure and ground state.", "Dy is calculated as trivalent, with its 4f electrons held in the core, so their moment and levels are left out. Its PAW file is pslibrary's, regenerated with an added f projector that was set by agreement with VASP.", "The gap in r²SCAN+rVV10 is usually too narrow, but the 4f levels that are left out, above all Pr's and Tb's, can really lie inside a wide gap, and make the real one narrower still."], "caution": "Some of these results are doubtful; see the notes after them.", "values": {"host_band_gap_eV": 2.62, "stable_charges": [3, 2, 1, 0], "further_charges_may_be_stable": true, "transition_levels": [{"charges": "+3/+2", "above_valence_band_eV": 1.67, "below_conduction_band_eV": 0.94}, {"charges": "+2/+1", "above_valence_band_eV": 2.52, "below_conduction_band_eV": 0.1}, {"charges": "+1/0", "above_valence_band_eV": null, "below_conduction_band_eV": null}], "formation_energy_with_fermi_level_at_valence_band_top_eV": {"+3": -2.47, "+2": -0.79, "+1": 1.72, "0": null}, "formation_energy_with_fermi_level_in_mid_gap_eV": 1.46, "growth_for_these_energies": {"favours_the_defect": "most", "chemical_potentials_from_elements_at_0_K_eV": {"Dy": -0.29}, "in_equilibrium_with": ["elemental Na", "solid NaDy₃Se₄ from Alexandria"]}, "opposite_growth": {"chemical_potentials_from_elements_at_0_K_eV": {"Dy": -5.95}, "in_equilibrium_with": ["solid NaSe₃ (structure by analogy)", "solid Na₂Se₃ (structure by analogy)"], "adds_to_formation_energy_eV": 5.66}, "unpaired_electrons_outside_4f_shells": {"+3": 0, "+2": 1, "+1": 0}, "capture_of_a_carrier": {"charge_before": 2, "captures": "hole", "zero_phonon_line_eV": 1.67, "relaxation_energy_eV": 0.35, "mean_phonon_energy_meV": 24, "huang_rhys_factor": 14.9, "classical_barrier_to_nonradiative_capture_eV": 1.23, "emission_peak_if_radiative_eV": 1.32, "emission_width_at_300_K_eV": 0.33}}, "structure": {"cell": {"a": 4.103, "c": 20.584}, "sites": [["Na", "3a", 0, 0, 0], ["Dy", "3b", 0, 0, 0.5], ["Se", "6c", 0, 0, 0.2442]], "relaxed_in": "r²SCAN+rVV10", "starting_structure": "a calculated one from the Materials Project"}, "ground_state": {"method": "r²SCAN+rVV10", "program": "our DFT code", "energy_above_hull_meV_per_atom": 0, "magnetic_order_without_4f_moments": "none"}, "notes_on_the_results": {"notes": ["Aligned by the mean electrostatic potential, HSE06's valence-band top lies 0.27 eV below r²SCAN+rVV10's, and its conduction-band bottom 0.16 eV above r²SCAN+rVV10's, whose gap is 2.19 eV with the supercell's settings. The 4f electrons of Dy are held in the core, so any band edge, level or trapping that they would bring is left out. Unless it is said below, a deep level stays put while those edges move, so its depth changes by that edge's shift.", "The level (+1/0) isn't settled: at a charge of 0, its electron might trap itself in so polar a crystal, and no distortion that would trap it was calculated. It isn't known whether the defect can turn negative. At a charge of +1 the electron has a wide orbital made of the band's own states, so that electron's energy is counted from the conduction-band bottom, and moves with it from r²SCAN to HSE06.", "At a charge of +3, it has 4 Se at 2.66 Å and 3 Na at 3.13 to 3.16 Å, and 3 Na atoms have moved 0.7 Å away from it. At a charge of +2, with one unpaired electron and 76% of the atoms' spin on two Dy, it has 4 Se at 2.69 Å, 3 Na at 3.13 to 3.15 Å and 1 Dy at 3.18 Å, and 3 Na atoms have moved 0.7 Å away from it. At a charge of +1, it has 4 Se at 2.63 to 2.70 Å, 3 Na at 3.12 to 3.15 Å and 1 Dy at 3.21 Å, and 3 Na atoms have moved 0.7 Å away from it.", "From its element at 0 K, whatever else that would form, it costs 0.29 eV less.", "At a charge of +2 the defect can capture a hole from the valence-band top, which frees 1.67 eV. The atoms then move, by 2.2 amu^½ Å in mass-weighted distance, and give 0.35 eV to phonons, so the emission peaks at 1.32 eV. Of that relaxation, 0.16 eV is the correction for the cell's size, mostly for the ions' polarisation beyond it. The motion and its forces are only those within the cell. By the forces that set off that motion, the phonons' mean energy is 24 meV, and so the Huang–Rhys factor is 15. That makes the band 0.22 eV wide at half its height in the cold, and 0.33 eV at 300 K. The two states' parabolas cross 1.2 eV up, which is the classical barrier to capture without light. Any error in HSE06's gap passes into these energies. Stiff modes rule the phonons' mean energy, so the Huang–Rhys factor is a lower bound. This isn't the light of a transition within Dy's own d or f shells, which wasn't calculated. In our tests in GaN, this method's emission peaks were 0.15 to 0.9 eV too low.", "These further numbers aren't settled. With a calculated band mass of 0.48 free-electron masses, a hydrogen-like model would bind the electron at a charge of 0 by roughly 0.04 eV.", "These numbers aren't settled, and are only for information. With the Fermi level at the valence-band top, the formation energy came out at 4.30 eV or less at a charge of 0. A bound isn't a run's energy, but that of the next charge with a weakly bound carrier added.", "With the Fermi level less than 0.82 eV above the valence-band top its energy is below zero, so it would form until it had pushed the Fermi level back.", "The size correction reaches 2.0 eV, so the energy at a charge of +3 is less sure. Each charge's spin was chosen at a k-point that splits degenerate levels, and in PBEsol unless another came close there, so a higher one may be the true one. Only its likeliest places were calculated, so a lower one may have been missed. Only the nearest neighbours are listed, so longer bonds may be left out. HSE06 often makes so wide a gap too narrow, by a few tenths of an eV or, in the widest, by over 2 eV, so levels may lie further from one edge or both than is given, and one just inside the true gap may be missed. The edges' error also passes into the formation energies of charged states, and of those with a shallow or localised carrier."]}, "run_times": {"this_property": ["Our DFT code, r²SCAN single point, 2 runs (4 atoms): 6 s (108 k-points) and 8 s (400 k-points) on 4 vCPUs (AMD EPYC).", "Our DFT code, r²SCAN single point with band energies, 3 runs (4 atoms): from 6 s (108 k-points, bands at 8 k-points) to 7 s (196 k-points, bands at 4 k-points) on 4 vCPUs (AMD EPYC), summing to 20 s.", "Our DFT code, HSE06 single point (4 atoms, 108 k-points): 13 s on 16 vCPUs (AMD EPYC).", "Our DFT code, r²SCAN DFPT Γ-point phonons, permittivity and Born charges with their ground state (4 atoms, 108 k-points, 864-point k-mesh for the field's response in a reduced basis, 1,176-point k-mesh for the sum of the electric susceptibility): 4.5 min on 4 vCPUs (AMD EPYC).", "pydefect, finite-size charge corrections, 12 runs: 2 to 3 s each on 4 vCPUs (AMD EPYC), summing to 33 s.", "Its runs, timed or not, include those on the perfect crystal, and any on an element, but not those behind its hull of competing phases."]}}